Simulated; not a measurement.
{"formula": "C6H12CuN6O10", "space_group": "P-1", "property": "magnetic ground state among collinear orders", "method": {"name": "r²SCAN+rVV10", "program": "dft", "known_error": "On insulators without a U in our tests, it told rightly whether a magnet has a net moment or is an antiferromagnet in 124 of 135, missed measured ordered moments by 0.4 μB on average, and gave an order to 9 of 22 that really have none. Its competing phases and elements may have used any of our builds. Put on one zero, their energies agreed within 0.13 meV per atom in nine of ten, but about one magnetic run in fifty ended in another state."}, "notes": ["The moments are spins alone, and a site's is that within a sphere whose radius is about 0.4 of its atom's shortest bond.", "A label such as O1 counts that element's sites, in the structure's order.", "Without a U, the gap in r²SCAN+rVV10 of a compound with moments on an open d shell can be several times too narrow."], "caution": "Some of these results are doubtful; see the notes after them.", "structure": {"cell": {"a": 6.752, "b": 6.949, "c": 7.415, "alpha": 89.65, "beta": 69.62, "gamma": 73.5}, "sites": [["Cu", "1a", 0, 0, 0], ["C", "2i", 0.0575, 0.655, 0.2066], ["C", "2i", 0.1259, 0.7723, 0.3319], ["C", "2i", 0.2839, 0.8805, 0.2139], ["O", "2i", 0.0379, 0.2561, 0.9028], ["O", "2i", 0.2428, 0.9853, 0.0838], ["O", "2i", 0.2538, 0.8229, 0.696], ["O", "2i", 0.3943, 0.3308, 0.4504], ["O", "2i", 0.4278, 0.5875, 0.8298], ["N", "2i", 0.0897, 0.4616, 0.2241], ["N", "2i", 0.428, 0.6915, 0.6945], ["N", "2i", 0.4614, 0.8709, 0.252], ["H", "2i", 0.0275, 0.1121, 0.5811], ["H", "2i", 0.0524, 0.3775, 0.1358], ["H", "2i", 0.1816, 0.3947, 0.3034], ["H", "2i", 0.194, 0.6777, 0.4263], ["H", "2i", 0.4285, 0.065, 0.8369], ["H", "2i", 0.5014, 0.7905, 0.3568]], "relaxed_in": "r²SCAN+rVV10", "starting_structure": "a measured one from the Crystallography Open Database"}, "values": {"magnetic_order": "ferromagnetic", "kind_of_order_is_decided_in_this_method": false, "net_moment_μB_per_formula_unit": 1.0, "magnetisation_T": 0.037, "site_moments_μB": {"Cu": 0.71, "O1": 0.05, "O2": 0.05}}, "ground_state": {"method": "r²SCAN+rVV10", "program": "dft", "energy_above_hull_meV_per_atom": 312}, "notes_on_the_results": {"notes": ["The lowest orders that were compared lie within 1 meV per magnetic atom of each other, so in this method the crystal would order only below about 10 K, if at all, unless other pairs of spins couple more strongly.", "The magnetic order is undecided, since the lowest states are too close to rank with confidence. One of them has opposed spins and no net moment, and the values are for another.", "This is the lowest state found from nine collinear starts. With the full k-points, and relaxed only where that promised a gain, the best other state, in which the share of Cu–Cu pairs that are opposed is all at 6.75 Å, all at 6.95 Å and all at 7.41 Å, lies within 0.1 meV per Cu of it."]}}